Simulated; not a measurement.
{"material": "Pd(111) on C-ended WC(0001) (tungsten carbide structure)", "family": "metal films on conducting carbides and nitrides", "design": {"metal": "Pd(111)", "substrate": "WC(0001):C"}, "interface": "Pd(111) on C-ended WC(0001) (tungsten carbide structure)", "metal_structure": "fcc", "model": "A clean film on a clean face, at 0 K. It is strained to a common cell with at least six of its atoms to a layer, and never to a smaller one or a multiple of that, even where the two lattices match, so it usually meets the face at many different sites. The work of adhesion is the work to part them, or twice the metal's surface energy if that is less. The contact angle follows from it by the Young–Dupré equation.", "method": "r²SCAN+rVV10 with PAW at 450 eV, in the DFT code. The learned potential PET-MAD searched for the face's reconstruction and the film's placing, and DFT relaxed the lowest that it found, with the ceramic's lower half held and the film's outer layers rigid. There is no dipole correction. Each material's crystal and surface energy, and an insulator's band edges, were calculated once beforehand, and aren't among this design's timed runs.", "check_against_measurements": {"summary": "The work of adhesion was compared with published wetting, mostly read at second hand (Samsonov 1980, Xiao 1996, Nicholas 1998, Frage 2002, and others). Nearly all is of liquid drops, whose works were divided by 0.78, the median ratio of the liquids' measured tensions to the calculated surface energies. Only six pairs on these crystals were scored, too few for a verdict. Changes between Ag, Cu, Co and Ni on TiN were 0.89 J/m² off, against 1.68 for predicting none. The one change of substrate was 2.7 J/m² off, against a single doubtful angle for Co on ZrN, so the least change is supported only for a change of metal. On TiN and TiC, Ag, Cu, Co and Sn came out 0.5 to 1.2 J/m² too high. Pairs that reacted in the laboratory or were disputed were left out, though some are allowed here, such as Co on TiC. The angle was not scored, and the height is unchecked. Those six are all on the rock salt structure. Two that were found later, Cu on Mo₂C and Ag on Ti₂SnC, were missed by 0.1 and 0.2 J/m². The second was calculated to wet fully, so its value is just twice silver's surface energy. The other structures are unchecked, as are films of Sb, Bi and compounds.", "properties": {"work of adhesion": {"bar": "missed, with an error in a change of 1.30 J/m² where at most 0.45 was allowed, on 4 independent changes where 8 were needed", "least_change_taken_as_resolved": "1.5 J/m²"}}}, "work_of_adhesion_J_per_m2": 3.78, "work_to_part_J_per_m2": 4.79, "work_to_part_before_sides_relax_J_per_m2": 5.26, "work_to_part_by_PET_MAD_J_per_m2": 4.73, "contact_angle_degrees": 0, "metal_surface_energy_J_per_m2": 1.89, "ceramic_surface_energy_mean_of_both_faces_J_per_m2": 5.39, "first_layer_above_highest_ceramic_atom_angstrom": 1.57, "first_layer_to_nearest_ceramic_atom": {"Pd–W": {"least_angstrom": 2.81, "mean_angstrom": 3.0}, "Pd–C": {"least_angstrom": 1.91, "mean_angstrom": 2.01}}, "area_angstrom2": 87.8, "film_principal_strains": [0.0148, 0.0148], "angle_as_laid_between_film_shortest_in_plane_bond_and_face_shortest_repeat_degrees": 16.1, "k_mesh": [3, 3, 1], "structure_relaxed_by_PET_MAD": {"cell_angstrom": [[-8.72, -5.035, 0.0], [0.0, -10.069, 0.0], [0.0, 0.0, 26.284]], "elements": ["W", "W", "W", "W", "W", "W", "W", "W", "W", "W", "W", "W", "C", "C", "C", "C", "C", "C", "C", "C", "C", "C", "C", "C", "W", "W", "W", "W", "W", "W", "W", "W", "W", "W", "W", "W", "C", "C", "C", "C", "C", "C", "C", "C", "C", "C", "C", "C", "W", "W", "W", "W", "W", "W", "W", "W", "W", "W", "W", "W", "C", "C", "C", "C", "C", "C", "C", "C", "C", "C", "C", "C", "Pd", "Pd", "Pd", "Pd", "Pd", "Pd", "Pd", "Pd", "Pd", "Pd", "Pd", "Pd", "Pd", "Pd", "Pd", "Pd", "Pd", "Pd", "Pd", "Pd", "Pd", "Pd", "Pd", "Pd", "Pd", "Pd", "Pd", "Pd", "Pd", "Pd", "Pd", "Pd", "Pd", "Pd", "Pd", "Pd", "Pd", "Pd", "Pd", "Pd", "Pd", "Pd", "Pd", "Pd", "Pd", "Pd", "Pd", "Pd", "Pd", "Pd", "Pd", "Pd"], "positions_angstrom": [[-7.267, -12.587, 5.5], [-5.814, -10.07, 5.5], [-7.267, -7.552, 5.5], [-2.907, -10.07, 5.5], [-4.36, -7.552, 5.5], [-5.814, -5.035, 5.5], [-1.454, -7.552, 5.5], [-2.907, -5.035, 5.5], [-4.36, -2.518, 5.5], [-0.0, -5.035, 5.5], [-1.454, -2.518, 5.5], [-0.0, -0.0, 5.5], [-7.267, -10.908, 6.859], [-5.814, -8.391, 6.859], [-7.267, -5.874, 6.859], [-2.907, -8.391, 6.859], [-4.36, -5.874, 6.859], [-5.814, -3.357, 6.859], [-1.454, -5.874, 6.859], [-2.907, -3.357, 6.859], [-4.36, -10.908, 6.859], [-0.0, -3.357, 6.859], [-1.454, -0.839, 6.859], [-0.0, -8.391, 6.859], [-7.267, -12.586, 8.296], [-5.813, -10.069, 8.296], [-7.267, -7.552, 8.296], [-2.907, -10.069, 8.296], [-4.36, -7.552, 8.296], [-5.813, -5.034, 8.296], [-1.453, -7.552, 8.296], [-2.907, -5.034, 8.296], [-4.36, -2.517, 8.296], [0.0, -5.034, 8.296], [-1.453, -2.517, 8.296], [0.0, 0.0, 8.296], [-7.262, -10.919, 9.689], [-5.813, -8.39, 9.681], [-7.278, -5.87, 9.689], [-2.898, -8.381, 9.689], [-4.356, -5.862, 9.692], [-5.81, -3.361, 9.698], [-1.448, -5.868, 9.698], [-2.906, -3.355, 9.71], [-4.351, -10.915, 9.691], [-0.01, -3.358, 9.692], [-1.458, -0.837, 9.698], [0.001, -8.39, 9.693], [-7.258, -12.604, 11.16], [-5.804, -10.076, 11.161], [-7.276, -7.555, 11.16], [-2.908, -10.041, 11.161], [-4.356, -7.54, 11.161], [-5.835, -5.049, 11.16], [-1.441, -7.536, 11.16], [-2.898, -5.028, 11.186], [-4.358, -12.596, 11.185], [0.025, -5.046, 11.161], [-1.461, -2.513, 11.185], [-0.018, -10.066, 11.16], [-7.2, -10.969, 12.482], [-5.81, -8.39, 12.342], [-7.349, -5.896, 12.48], [-2.884, -8.3, 12.483], [-4.393, -5.85, 12.414], [-5.833, -13.494, 12.48], [-1.38, -5.856, 12.481], [-2.905, -3.355, 12.501], [-4.322, -10.886, 12.414], [0.0, -3.397, 12.414], [-1.501, -10.851, 12.481], [0.002, -8.389, 12.466], [-11.731, -14.814, 13.91], [-14.306, -15.84, 13.967], [-7.259, -12.814, 13.922], [-13.142, -18.134, 13.973], [-8.924, -14.99, 13.923], [-6.01, -15.333, 13.91], [-12.551, -12.017, 13.968], [-10.591, -17.305, 13.973], [-8.023, -17.442, 13.965], [-5.815, -8.388, 14.299], [-11.145, -19.933, 13.974], [-8.417, -10.12, 13.911], [-9.976, -12.463, 13.922], [-12.905, -13.129, 16.375], [-6.364, -9.951, 16.377], [-8.325, -11.855, 16.242], [-5.643, -12.645, 16.292], [-10.275, -13.873, 16.242], [-7.551, -14.554, 16.241], [-13.538, -20.408, 16.262], [-12.352, -15.834, 16.26], [-9.575, -16.481, 16.293], [-6.883, -17.205, 16.378], [-11.624, -18.462, 16.288], [-8.982, -9.077, 16.263], [-10.933, -11.157, 16.292], [-5.363, -6.845, 18.537], [-7.376, -8.781, 18.537], [-9.388, -10.717, 18.537], [-6.705, -11.492, 18.537], [-11.4, -12.654, 18.537], [-8.717, -13.428, 18.537], [-6.034, -14.203, 18.537], [-13.413, -14.59, 18.537], [-10.73, -15.365, 18.537], [-8.046, -16.139, 18.537], [-12.742, -17.301, 18.537], [-10.059, -18.076, 18.537], [-12.071, -20.012, 18.537], [-11.847, -14.203, 20.784], [-13.86, -16.139, 20.784], [-7.152, -13.041, 20.784], [-13.189, -18.85, 20.784], [-9.164, -14.977, 20.784], [-6.481, -15.752, 20.784], [-12.518, -11.492, 20.784], [-11.177, -16.914, 20.784], [-8.494, -17.688, 20.784], [-5.81, -8.394, 20.784], [-10.506, -19.625, 20.784], [-7.823, -10.33, 20.784], [-9.835, -12.266, 20.784]]}, "structure_relaxed_by_DFT": {"cell_angstrom": [[-8.72, -5.035, 0.0], [0.0, -10.069, 0.0], [0.0, 0.0, 26.284]], "elements": ["W", "W", "W", "W", "W", "W", "W", "W", "W", "W", "W", "W", "C", "C", "C", "C", "C", "C", "C", "C", "C", "C", "C", "C", "W", "W", "W", "W", "W", "W", "W", "W", "W", "W", "W", "W", "C", "C", "C", "C", "C", "C", "C", "C", "C", "C", "C", "C", "W", "W", "W", "W", "W", "W", "W", "W", "W", "W", "W", "W", "C", "C", "C", "C", "C", "C", "C", "C", "C", "C", "C", "C", "Pd", "Pd", "Pd", "Pd", "Pd", "Pd", "Pd", "Pd", "Pd", "Pd", "Pd", "Pd", "Pd", "Pd", "Pd", "Pd", "Pd", "Pd", "Pd", "Pd", "Pd", "Pd", "Pd", "Pd", "Pd", "Pd", "Pd", "Pd", "Pd", "Pd", "Pd", "Pd", "Pd", "Pd", "Pd", "Pd", "Pd", "Pd", "Pd", "Pd", "Pd", "Pd", "Pd", "Pd", "Pd", "Pd", "Pd", "Pd", "Pd", "Pd", "Pd", "Pd"], "positions_angstrom": [[-7.267, -12.587, 5.5], [-5.814, -10.07, 5.5], [-7.267, -7.552, 5.5], [-2.907, -10.07, 5.5], [-4.36, -7.552, 5.5], [-5.814, -5.035, 5.5], [-1.454, -7.552, 5.5], [-2.907, -5.035, 5.5], [-4.36, -2.518, 5.5], [-0.0, -5.035, 5.5], [-1.454, -2.518, 5.5], [-0.0, -0.0, 5.5], [-7.267, -10.908, 6.859], [-5.814, -8.391, 6.859], [-7.267, -5.874, 6.859], [-2.907, -8.391, 6.859], [-4.36, -5.874, 6.859], [-5.814, -3.357, 6.859], [-1.454, -5.874, 6.859], [-2.907, -3.357, 6.859], [-4.36, -10.908, 6.859], [-0.0, -3.357, 6.859], [-1.454, -0.839, 6.859], [-0.0, -8.391, 6.859], [-7.267, -12.586, 8.296], [-5.813, -10.069, 8.296], [-7.267, -7.552, 8.296], [-2.907, -10.069, 8.296], [-4.36, -7.552, 8.296], [-5.813, -5.034, 8.296], [-1.453, -7.552, 8.296], [-2.907, -5.034, 8.296], [-4.36, -2.517, 8.296], [0.0, -5.034, 8.296], [-1.453, -2.517, 8.296], [0.0, 0.0, 8.296], [-7.267, -10.917, 9.665], [-5.814, -8.391, 9.662], [-7.274, -5.869, 9.665], [-2.899, -8.387, 9.665], [-4.35, -5.866, 9.668], [-5.812, -3.361, 9.672], [-1.45, -5.87, 9.672], [-2.907, -3.356, 9.682], [-4.358, -10.921, 9.668], [-0.012, -3.352, 9.668], [-1.457, -0.838, 9.672], [0.0, -8.391, 9.672], [-7.272, -12.599, 11.147], [-5.812, -10.08, 11.15], [-7.277, -7.547, 11.15], [-2.9, -10.054, 11.158], [-4.352, -7.545, 11.149], [-5.83, -5.037, 11.158], [-1.44, -7.55, 11.147], [-2.895, -5.032, 11.168], [-4.364, -12.598, 11.168], [0.01, -5.048, 11.157], [-1.462, -2.508, 11.168], [-0.008, -10.058, 11.148], [-7.238, -10.94, 12.347], [-5.814, -8.391, 12.283], [-7.309, -5.884, 12.349], [-2.894, -8.351, 12.345], [-4.385, -5.87, 12.323], [-5.841, -13.447, 12.383], [-1.421, -5.887, 12.382], [-2.907, -3.356, 12.433], [-4.344, -10.889, 12.322], [0.009, -3.38, 12.322], [-1.458, -10.873, 12.383], [0.0, -8.391, 12.431], [-11.821, -14.34, 14.044], [-13.937, -16.03, 14.043], [-7.183, -12.935, 13.938], [-13.204, -18.66, 13.93], [-9.062, -14.997, 13.938], [-6.37, -15.652, 14.042], [-12.568, -11.607, 14.041], [-11.011, -16.988, 13.931], [-8.366, -17.669, 14.042], [-5.81, -8.388, 14.195], [-10.658, -19.724, 13.929], [-7.96, -10.278, 14.043], [-9.907, -12.338, 13.939], [-12.929, -13.067, 16.328], [-6.303, -9.952, 16.328], [-8.286, -11.884, 16.263], [-5.612, -12.655, 16.268], [-10.264, -13.818, 16.262], [-7.6, -14.564, 16.262], [-13.597, -20.378, 16.277], [-12.301, -15.787, 16.278], [-9.605, -16.495, 16.267], [-6.918, -17.247, 16.328], [-11.624, -18.457, 16.256], [-8.972, -9.135, 16.276], [-10.934, -11.116, 16.267], [-5.363, -6.838, 18.5], [-7.375, -8.775, 18.5], [-9.387, -10.711, 18.5], [-6.704, -11.486, 18.5], [-11.4, -12.647, 18.5], [-8.716, -13.422, 18.5], [-6.033, -14.196, 18.5], [-13.412, -14.584, 18.5], [-10.729, -15.358, 18.5], [-8.046, -16.133, 18.5], [-12.741, -17.295, 18.5], [-10.058, -18.069, 18.5], [-12.07, -20.006, 18.5], [-11.847, -14.196, 20.747], [-13.859, -16.133, 20.747], [-7.151, -13.035, 20.747], [-13.188, -18.844, 20.747], [-9.164, -14.971, 20.747], [-6.48, -15.746, 20.747], [-12.518, -11.486, 20.747], [-11.176, -16.907, 20.747], [-8.493, -17.682, 20.747], [-5.81, -8.387, 20.747], [-10.505, -19.618, 20.747], [-7.822, -10.324, 20.747], [-9.834, -12.26, 20.747]]}, "work_of_adhesion_is_capped": "The calculated work to part is larger than the metal's own work of cohesion, so the work of adhesion is the latter. The work to part is the interface's, and a margin of under about 0.1 J/m² doesn't settle which would break first.", "run_times": ["search of a film's placings with PET-MAD (124 atoms): 110 s on 16 vCPUs (AMD EPYC).", "r²SCAN+rVV10 relaxation of a slab, 5 runs (52 to 124 atoms): 37 to 854 s each on 16 vCPUs (AMD EPYC, Intel Xeon)."]}